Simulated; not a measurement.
{"formula": "MgNi2(SeO3)2Cl2", "space_group": "C2/m", "property": "magnetic ground state among collinear orders", "method": {"name": "r²SCAN+U (U = 2.4 eV on Ni)", "program": "dft", "known_error": "On oxides and halides with a U in our tests, it told rightly whether a magnet has a net moment or is an antiferromagnet in 158 of 184, missed measured ordered moments by 0.3 μB on average, and gave an order to 10 of 11 that really have none. Its competing phases and elements may have used any of our builds. Put on one zero, their energies agreed within 0.13 meV per atom in nine of ten, but about one magnetic run in fifty ended in another state."}, "notes": ["The moments are spins alone, and a site's is that within a sphere whose radius is about 0.4 of its atom's shortest bond.", "In our tests on oxides of divalent Mn or Ni, the gap in r²SCAN with a U was mostly too narrow, by up to 1.8 eV."], "caution": "Some of these results are doubtful; see the notes after them.", "values": {"magnetic_order": "antiferromagnetic", "kind_of_order_is_decided_in_this_method": true, "net_moment_μB_per_formula_unit": 0.0, "site_moments_μB": {"Ni": [1.7, -1.7], "Cl": [0.06, -0.06]}, "list_of_orders": [{"order": "the ground state's order (spins opposed in all of the Ni–Ni pairs at 3.32 Å, none at 3.78 Å and half at 4.99 Å)", "energy_meV_per_magnetic_atom": -8.4}, {"order": "spins opposed in all of the Ni–Ni pairs at 3.32 Å, all at 3.78 Å and half at 4.99 Å", "energy_meV_per_magnetic_atom": -7.0}, {"order": "spins opposed in none of the Ni–Ni pairs at 3.32 Å, none at 3.78 Å and half at 4.99 Å", "energy_meV_per_magnetic_atom": -6.1}, {"order": "spins opposed in none of the Ni–Ni pairs at 3.32 Å, all at 3.78 Å and half at 4.99 Å", "energy_meV_per_magnetic_atom": -5.0}, {"order": "parallel spins", "energy_meV_per_magnetic_atom": 0}]}, "structure": {"cell": {"a": 9.313, "b": 6.46, "c": 7.03, "beta": 117.41}, "sites": [["Mg", "2a", 0, 0, 0], ["Ni", "4i", 0.4694, 0, 0.2147], ["Se", "4i", 0.1444, 0, 0.7244], ["Cl", "4i", 0.3011, 0, 0.3868], ["O", "4i", 0.3475, 0, 0.8835], ["O", "8j", 0.0714, 0.1879, 0.8312]], "relaxed_in": "r²SCAN+U (U = 2.4 eV on Ni)", "starting_structure": "a calculated one from the Open Quantum Materials Database"}, "ground_state": {"method": "r²SCAN+U", "program": "dft", "energy_above_hull_meV_per_atom": 66}, "notes_on_the_results": {"notes": ["By their coarse meshes of k-points, the list's energies can be several meV off.", "Spins are opposed in all of the Ni–Ni pairs at 3.32 Å and in none at 3.78 Å. The spins form (1 1 −1) layers 2.4 Å apart, two up and two down.", "This is the lowest state found from 13 collinear starts. The list's distances and energies, per Ni, are from rougher runs with fewer k-points, on the structure relaxed from parallel spins. With the full k-points, and relaxed only where that promised a gain, this state lies 8.4 meV per Ni below parallel spins. Relaxing this order promised next to no gain, so its structure is the one to which the parallel start relaxed. The list leaves out further states, from −4.0 up."]}}